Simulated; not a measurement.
{"formula": "Y2Fe3Al", "space_group": "P6_3/mmc", "property": "electric field gradients and quadrupole couplings", "method": {"name": "r²SCAN", "program": "dft", "known_error": "In our tests on 74 crystals, none a known magnet or with a U, 83 quadrupole couplings lay typically 10% from the measured ones, but small ones can be far off, and in four salts with nearly degenerate d orbitals Fe's Mössbauer splittings were mostly 1.6 to 3 times too large."}, "notes": ["The gradients are for atoms at rest. Vzz is the tensor's principal value of largest size. A coupling is the size of eQVzz/h, for the isotope's tabulated quadrupole moment Q (Stone, IAEA, INDC(NDS)-0833, 2021).", "The gradients are those of the magnetic state, whose order, uneven filling of the orbitals or slight distortion can give a site a gradient or an asymmetry that the structure's symmetry forbids. Where it makes a site's atoms differ, the largest is given. An NQR line leaves out the hyperfine field of that order, which would split it.", "The remaining notes are on the crystal's structure and ground state.", "r²SCAN puts the magnetic metals Cr, Fe and Co too low in energy beside many of their compounds, so one that has been made can seem unstable, most of all where that element is among its competing phases.", "r²SCAN can give a metal moments that are too large, or that the real one lacks, and can choose the wrong order."], "caution": "Some of these results are doubtful; see the notes after them.", "values": {"sites": {"Y": {"Vzz_1e21_V_per_m2": 0.2, "asymmetry": 0.0}, "Fe": {"Vzz_1e21_V_per_m2": -5.54, "asymmetry": 0.01}, "Al": {"Vzz_1e21_V_per_m2": -1.01, "asymmetry": 0.0, "Vzz_axis": "along c", "isotope": "27Al", "quadrupole_coupling_size_MHz": 3.59, "highest_NQR_line_MHz": 1.08}}}, "structure": {"cell": {"a": 5.292, "c": 8.684}, "sites": [["Y", "4f", "1/3", "2/3", 0.0641], ["Fe", "6h", 0.8312, 0.6624, 0.25], ["Al", "2a", 0, 0, 0]], "relaxed_in": "r²SCAN", "starting_structure": "a guess, made by putting other elements into a known structure and scaling its cell"}, "ground_state": {"method": "r²SCAN", "program": "dft", "energy_above_hull_meV_per_atom": 53, "magnetic_order": "antiferromagnetic"}, "notes_on_the_results": {"notes": ["By Löwdin's projections, Al's p orbital along the axis of Vzz holds 1.00 electrons, and the two across it 0.90 each on average. These counts move charge from anions to cations, so they compare only between sites with like neighbours, and to about 0.03 electron. In our tests an imbalance of under 0.2 electron followed the gradient poorly.", "At Y and Fe, a coarser mesh of k-points may change the gradient by up to a quarter, or by 0.04 × 10²¹ V/m² where it is small."]}, "run_times": {"this_property": ["r²SCAN single point with electric field gradients, 2 runs (12 atoms, spin-polarised): 49 s (600 k-points) and 71 s (1,152 k-points) on 16 vCPUs (Intel Xeon).", "r²SCAN single point (12 atoms, 600 k-points, spin-polarised): 52 s on 16 vCPUs (Intel Xeon).", "Together these used 46 vCPU-minutes."]}}